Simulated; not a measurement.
{"formula": "Sc4GaSnC2", "space_group": "P-6m2", "property": "relaxed structure and formation energy", "method": {"name": "r²SCAN", "program": "dft", "known_error": "On alloys and other crystals with few anions or none in our tests, it missed measured formation enthalpies by 0.05 eV per atom and volumes by 1.5% on average. Its competing phases and elements may have used any of our builds. Put on one zero, their energies agreed within 0.13 meV per atom in nine of ten, but about one magnetic run in fifty ended in another state."}, "notes": ["A learned potential took the relaxation's first steps, and DFT finished it. No distortion of lower symmetry was looked for, except any that an order of spins or orbitals brings, so the crystal may be unstable against one.", "The values with spin–orbit coupling rest on a further run, with no atom moved. All the others leave it out.", "The hull is built from a list of measured and predicted phases of these elements, in the same method. Most of those were relaxed by a learned potential and then loosely by DFT, which in a few left the potential's cell as it was.", "In our tests the cohesive energies of 22 transition metals missed by 0.4 eV per atom on average, and a compound carries its elements' errors in proportion.", "The states at the Fermi level are averaged over about 0.1 eV.", "A label such as Sc1 counts that element's sites, in the structure's order.", "Our list of phases has no other structure of this formula, so none was compared.", "r²SCAN puts grey tin, the reference for Sn, about 0.1 eV per atom too far below white tin, the metal (against the real difference in Mehl et al., arXiv:2010.07168). So a metal's formation energy can be about 0.1 eV too high for each Sn atom, as our fit to measured intermetallics also finds, with a wide scatter. That changes its energy above the hull only where elemental Sn is a competing phase."], "values": {"formation_energy_eV_per_atom": -0.711, "energy_above_hull_meV_per_atom": 48, "cohesive_energy_eV_per_atom": 5.39, "band_gap_eV": 0.0, "states_at_fermi_level_per_eV_per_atom": 0.16, "unenhanced_sommerfeld_coefficient_mJ_per_K2_per_mol_of_atoms": 0.37, "density_g_per_cm3": 4.6, "volume_Å3_per_atom": 17.72, "magnetic_order": "none", "formation_energy_with_spin_orbit_eV_per_atom": -0.712, "band_gap_with_spin_orbit_eV": 0.0, "states_at_fermi_level_with_spin_orbit_per_eV_per_atom": 0.16, "dimensions_of_bonding": 3, "is_polar": false, "nearest_neighbours_Å": {"Sc–C": 2.26, "Sc–Ga": 3.03, "Sc–Sn": 3.2}, "neighbours": {"Sc1": "3 C at 2.26 Å, 9 Sc (3 at 3.12 and 6 at 3.34 Å) and 3 Sn at 3.20 Å", "Sc2": "3 C at 2.31 Å, 3 Ga at 3.03 Å and 9 Sc (3 at 3.12 and 6 at 3.34 Å)", "Ga": "6 Sc at 3.03 Å and 6 Ga at 3.34 Å [anticuboctahedron]", "Sn": "6 Sc at 3.20 Å and 6 Sn at 3.34 Å [anticuboctahedron]", "C": "6 Sc (3 at 2.26 and 3 at 2.31 Å) [CSc₆ octahedron, angles 86 to 95°]"}, "lowest_mixture_of_other_formulas": [{"formula": "Sc3SnC", "space_group": "Pm-3m", "share_of_atoms": 0.625, "formation_energy_eV_per_atom": -0.898, "structure_is_from": "the Materials Project"}, {"formula": "ScGa2", "space_group": "Imma", "share_of_atoms": 0.188, "formation_energy_eV_per_atom": -0.624, "structure_is_from": "the Materials Project"}, {"formula": "Sc3C4", "space_group": "P4/mnc", "share_of_atoms": 0.146, "formation_energy_eV_per_atom": -0.554, "structure_is_from": "the Materials Project"}, {"formula": "C", "share_of_atoms": 0.042}], "energy_above_that_mixture_meV_per_atom": 48}, "structure": {"cell": {"a": 3.339, "c": 14.681}, "sites": [["Sc", "2g", 0, 0, 0.326], ["Sc", "2h", "1/3", "2/3", 0.159], ["Ga", "1a", 0, 0, 0], ["Sn", "1d", "1/3", "2/3", 0.5], ["C", "2i", "2/3", "1/3", 0.246]], "relaxed_in": "r²SCAN", "before_relaxation": {"source": "a calculated one from the Open Quantum Materials Database", "space_group": "P-6m2", "cell": {"a": 3.342, "c": 14.738}, "sites": [["Sc", "2g", 0, 0, 0.3283], ["Sc", "2h", "1/3", "2/3", 0.1616], ["Ga", "1a", 0, 0, 0], ["Sn", "1d", "1/3", "2/3", 0.5], ["C", "2i", "2/3", "1/3", 0.2477]]}}, "notes_on_the_results": {"notes": ["Through its 3 C, each Sc shares edges with 3 Sc, and corners with 9 Sc (Sc–C–Sc 92 to 178°). That count leaves out Ga and Sn.", "The formation energy is relative to hcp Sc (ferromagnetic in r²SCAN, unlike the real metal; the moments lower that metal by about 40 meV per Sc atom), α-Ga, grey Sn and graphite.", "No lower state came from starting with parallel spins."]}, "run_times": {"relaxation_and_ground_state": ["The learned potential PET-MAD, first guess at the structure, which DFT may not use (8 atoms): 16 s on 4 vCPUs (AMD EPYC).", "r²SCAN single point, 5 runs (8 atoms): from 12 s (363 k-points, light settings) to 25 s (98 k-points, spin-polarised) on 4 vCPUs (AMD EPYC), summing to 97 s.", "r²SCAN relaxation (8 atoms, 363 k-points, 5 steps): 21 s on 4 vCPUs (AMD EPYC).", "r²SCAN relaxation (8 atoms, 900 k-points, 5 steps): 14 s on 16 vCPUs (AMD EPYC).", "r²SCAN single point with band energies (8 atoms, 432 k-points, bands at 150 k-points): 23 s on 4 vCPUs (AMD EPYC).", "r²SCAN single point with density of states (8 atoms, 162 k-points, 1,296-point k-mesh for the density of states): 19 s on 4 vCPUs (AMD EPYC).", "r²SCAN+SOC single point with density of states (8 atoms, 162 k-points, 1,296-point k-mesh for the density of states): 14 s on 16 vCPUs (AMD EPYC).", "Together these used 19 vCPU-minutes."]}}